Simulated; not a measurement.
{"formula": "NaSrBiO3", "space_group": "P2_1/m", "property": "refractive index and optical absorption", "method": {"name": "r²SCAN by independent particles, moved to HSE06's gap, without excitons, local fields, phonons or spin–orbit coupling", "program": "dft", "known_error": "In our tests on 54 crystals with direct gaps over 1.2 eV, it missed the refractive index measured below the gap by 3% on average, while Abbe numbers were about a quarter too high, and absorption near the edge was often only half the measured."}, "notes": ["If p, d or f levels of Bi form a band edge, spin–orbit coupling mixes them, which can shrink the spread between polarisations.", "The onsets share the error of HSE06's gap. In our tests on 56 compounds of Tl, Pb or Bi, HSE06 without spin–orbit coupling missed the measured gap by 0.5 eV on average, and was usually too wide.", "Coordinates of k are in the reciprocal axes of the conventional cell.", "The remaining notes are on the crystal's structure and ground state.", "With spin–orbit coupling a gap in r²SCAN is usually too narrow, so it needn't be nearer the real one than the gap without."], "caution": "Some of these results are doubtful; see the notes after them.", "structure": {"cell": {"a": 6.46, "b": 3.503, "c": 8.65, "beta": 94.8}, "sites": [["Na", "2e", 0.2083, 0.25, 0.0118], ["Sr", "2e", 0.5851, 0.25, 0.3204], ["Bi", "2e", 0.8994, 0.25, 0.6767], ["O", "2e", 0.2838, 0.25, 0.4846], ["O", "2e", 0.6447, 0.25, 0.8158], ["O", "2e", 0.9275, 0.25, 0.1795]], "relaxed_in": "r²SCAN", "starting_structure": "a calculated one from the Alexandria database"}, "values": {"refractive_index_at_long_wavelengths": 2.1, "electronic_permittivity": 4.41, "refractive_index_at_589_nm": 2.19, "refractive_index_at_589_nm_by_polarisation": {"at 21° from c": 2.12, "at 26° from a": 2.2, "along b": 2.24}, "birefringence_at_long_wavelengths": 0.104, "birefringence_at_589_nm": 0.119, "abbe_number": 17, "onset_of_direct_absorption_at_1_per_μm_eV": 3.47, "onset_above_band_gap_eV": 0.17, "onset_of_direct_absorption_at_10_per_μm_eV": 4.1, "direct_absorption_at_589_nm_per_μm": 0, "efficiency_of_an_ideal_solar_cell_0.5_μm_thick_by_direct_absorption_percent": 1.3}, "ground_state": {"method": "r²SCAN", "program": "dft", "energy_above_hull_meV_per_atom": 53, "magnetic_order": "none"}, "notes_on_the_results": {"notes": ["Every transition is moved up by 0.64 eV, which makes the least direct gap 3.47 eV, as in HSE06. The band gap in HSE06 is 3.31 eV, and without phonons nothing is absorbed between the two.", "The transition across r²SCAN's least direct gap, at the zone-boundary point k = (0.5, 0, 0), is allowed: its Kane energy 2|p|²/m is 1.34 eV, as a mean over polarisations.", "Some polarisation reaches 1 per μm at 3.47 eV, and at 3.80 eV all of them do, a spread of 0.34 eV. The first polarisation lies nearly perpendicular to the bc plane and the last along b, 90° apart.", "Up to 10 eV, the mean ε₂, smoothed by 0.1 eV, has a peak of 6.4 at 6.0 eV.", "Spin–orbit coupling, which is left out, narrows the least direct gap by 0.27 eV, and may move the onsets by as much.", "The remaining notes are on the crystal's structure and ground state.", "Without spin–orbit coupling, a wide gap in r²SCAN of an oxide of Bi is typically within about 10% of the measured edge of absorption."]}, "run_times": {"this_property": ["HSE06 single point with band energies (12 atoms, 70 k-points, bands at 8 k-points): 38 s on 16 vCPUs (Intel Xeon).", "r²SCAN single point with independent-particle optics (12 atoms, 96 k-points, 48-point k-mesh for the optics, 103 bands, k·p interpolation between the k-points): 72 s on 4 vCPUs (Intel Xeon).", "r²SCAN single point with independent-particle optics (12 atoms, 96 k-points, 1 k-point for the optics, 31 empty bands): 27 s on 4 vCPUs (Intel Xeon).", "Together these used 17 vCPU-minutes."]}}